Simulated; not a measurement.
{"formula": "KNaS", "space_group": "Pnma", "property": "point defect", "of": {"defect": "interstitial S"}, "method": {"name": "HSE06 supercell at one k-point, with the atoms held where r²SCAN left them after a search in PBEsol, and corrected for its size", "program": "VASP 6.6.1, with our DFT code for the band gap and the permittivities, and pydefect 0.10.1 for the correction", "known_error": "This sort of defect wasn't checked systematically, but donors' levels deeper than 0.1 eV were 0.3 eV from measured ones on average, and anion vacancies' 0.5 eV; it binds localised holes less deeply than our study in r²SCAN, by up to 2 eV in the widest gaps."}, "notes": ["Charges from +2 to −2 were calculated, in a supercell of 48 atoms whose images lie 11.4 Å apart. There, at one mean-value k-point, away from Γ, VASP relaxed 18 defect structures with PBEsol, and then, with r²SCAN, the best at each charge that the defect held. A relaxation stops, often at its first step in the second functional, once it is predicted to gain under 4 meV more in the first or 8 meV in the second, and that gain is counted. One that runs out of steps may have up to 50 meV left. The size correction (after Kumagai and Oba) uses a static permittivity of 7.4 to 8.1 by axis.", "Only its likeliest places were calculated, so a lower one may have been missed. Only the nearest neighbours are listed, so longer bonds may be left out.", "The remaining notes are on the crystal's structure and ground state.", "The gap in r²SCAN is typically 20 to 30% too narrow, by our tests."], "caution": "Some of these results are doubtful; see the notes after them.", "values": {"host_band_gap_eV": 3.62, "stable_charges": [0, -2], "further_charges_may_be_stable": true, "transition_levels": [{"charges": "0/-2", "above_valence_band_eV": 3.41, "below_conduction_band_eV": 0.21}]}, "structure": {"cell": {"a": 7.783, "b": 4.632, "c": 8.297}, "sites": [["K", "4c", 0.0121, 0.25, 0.1845], ["Na", "4c", 0.146, 0.25, 0.5757], ["S", "4c", 0.282, 0.25, 0.8953]], "relaxed_in": "r²SCAN", "starting_structure": "a calculated one from the Materials Project"}, "ground_state": {"method": "r²SCAN", "program": "our DFT code", "energy_above_hull_meV_per_atom": 0, "magnetic_order": "none"}, "notes_on_the_results": {"notes": ["VASP then ran HSE06 on five of the defect's structures and on the perfect cell, with the atoms held. Those are the states that were stable in r²SCAN or might become so, and the hybrid hasn't tested any other charge. The valence-band top is the perfect cell's highest level, moved by r²SCAN's step from its k-point to the true top, and the gap of 3.6 eV is HSE06's by our DFT code.", "As the Fermi level rises through the gap, the defect's charge goes from 0 to −2. (0/−2) lies 3.41 eV above the valence-band top and 0.21 eV below the conduction-band bottom. It takes more than one electron at once, but there the charge −1 lies 0.02 eV higher, so near that a negative U isn't shown. No positive state was found to be stable in the gap (though the crossing (+1/0) lies only 0.17 eV inside the valence band).", "Counting from the valence-band top, the study from r²SCAN's energies, in the same gap, has (0/−1) unsettled at 2.94 eV. That study's energy at a charge of −1 isn't plain r²SCAN's, whose self-interaction tends to spread a carrier. The trapped hole's energy is taken from its orbital, as calculated in the same structure without that carrier.", "At a charge of −2, it has 3 Na at 2.58 to 2.86 Å and 4 K at 2.74 to 3.18 Å, and one S atom has moved 1.7 Å away from it. At a charge of 0, it has 1 S at 2.07 Å, and one S atom has moved 1.0 Å away from it.", "With self-interaction taken out, the study in r²SCAN traps a hole 3.75 eV from the valence-band top, at a charge of −1. Methods can differ by half an eV or more on such a carrier, even on one structure.", "That near the conduction-band bottom, and at so high a charge, (0/−2) may not lie in the gap at all, given the error of the correction for the cell's size.", "HSE06 often makes so wide a gap too narrow, by a few tenths of an eV or, in the widest, by over 2 eV, so levels may lie further from one edge or both than is given, and one just inside the true gap may be missed."]}, "run_times": {"this_property": ["Our DFT code, r²SCAN single point (12 atoms, 45 k-points): 6 s on 4 vCPUs (Intel Xeon Platinum 8488C).", "Our DFT code, HSE06 single point (12 atoms, 16 k-points): 25 s on 16 vCPUs (Intel Xeon).", "Our DFT code, r²SCAN single point with band energies (12 atoms, 72 k-points, bands at 4 k-points): 12 s on 4 vCPUs (Intel Xeon).", "Our DFT code, r²SCAN DFPT Γ-point phonons, permittivity and Born charges with their ground state (12 atoms, 45 k-points, further k-points of its own for the field's response): 42 s on 4 vCPUs (AMD EPYC 9R45).", "pydefect, finite-size charge corrections, 28 runs: 2 to 3 s each on 4 vCPUs, summing to 62 s.", "Its runs, timed or not, include those on the perfect crystal, and the semilocal search for the defect's structures."]}}